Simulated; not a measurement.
{"formula": "Pd8BBi2", "space_group": "C2/m", "property": "electric field gradients and quadrupole couplings", "method": {"name": "r²SCAN", "program": "our DFT code", "known_error": "In our tests on 74 crystals, 83 quadrupole couplings of various elements lay typically 10% from the measured ones, and within 25% four times in five, though small ones can be far off."}, "notes": ["The gradients are for atoms at rest. Vzz is the tensor's principal value of largest size. A coupling is the size of eQVzz/h, for the isotope's tabulated quadrupole moment Q (Stone, IAEA, INDC(NDS)-0833, 2021, and for Bi arXiv:2503.19488). A site's number counts its element's sites in the structure's order. The gradients are calculated with harder PAW data than usual, which can change the gradients at elements other than Bi by about a tenth.", "Spin–orbit coupling is left out, which can move the gradients at and beside Bi. In our tests it moved some heavy elements' by next to nothing, and Bi's in Bi₂Se₃ by over half."], "caution": "Some of these results are doubtful; see the notes after them.", "values": {"sites": {"Pd1": {"Vzz_1e21_V_per_m2": 6.07, "asymmetry": 0.24, "isotope": "105Pd", "quadrupole_coupling_size_MHz": 96.9, "highest_NQR_line_MHz": 28.8}, "Pd2": {"Vzz_1e21_V_per_m2": -5.58, "asymmetry": 0.08, "isotope": "105Pd", "quadrupole_coupling_size_MHz": 89.0, "highest_NQR_line_MHz": 26.7}, "Pd3": {"Vzz_1e21_V_per_m2": -2.61, "asymmetry": 0.8, "isotope": "105Pd", "quadrupole_coupling_size_MHz": 41.7, "highest_NQR_line_MHz": 11.4}, "B": {"Vzz_1e21_V_per_m2": 0.28, "asymmetry": 0.09, "isotope": "11B", "quadrupole_coupling_size_MHz": 0.273, "highest_NQR_line_MHz": 0.137}, "Bi": {"Vzz_1e21_V_per_m2": 15.6, "asymmetry": 0.56, "Vzz_axis": "along b", "isotope": "209Bi", "quadrupole_coupling_size_MHz": 159, "highest_NQR_line_MHz": 25.8}}}, "structure": {"cell": {"a": 6.086, "b": 14.43, "c": 4.848, "beta": 120.44}, "sites": [["Pd", "4g", 0, 0.2211, 0], ["Pd", "4i", 0.2266, 0, 0.2875], ["Pd", "8j", 0.2365, 0.1027, 0.7958], ["B", "2c", 0, 0, 0.5], ["Bi", "4h", 0, 0.3309, 0.5]], "relaxed_in": "r²SCAN", "starting_structure": "a calculated one from the Alexandria database"}, "ground_state": {"method": "r²SCAN", "program": "our DFT code", "energy_above_hull_meV_per_atom": 40, "magnetic_order": "none"}, "notes_on_the_results": {"notes": ["By Löwdin's projections, Bi's p orbital along the axis of Vzz holds 1.00 electrons, and the two across it 1.07 each on average. These counts move charge from anions to cations, so they compare only between sites with like neighbours, and to about 0.03 electron. In our tests an imbalance of under 0.2 electron followed the gradient poorly.", "The gradient at Pd1, Pd2 and Pd3 is what is left of large parts that cancel. In our repeats of gradients over 0.3 × 10²¹ V/m² that passed our other checks, our DFT code's and VASP's sizes differed by over a quarter at 3 of 36 sites of Pd and 12 of 55 of Pt.", "At Pd1, Pd2, Pd3 and B, a coarser mesh of k-points may change the gradient by up to a quarter, or by 0.04 × 10²¹ V/m² where it is small."]}, "run_times": {"this_property": ["Our DFT code, r²SCAN single point with electric field gradients, 2 runs (11 atoms, 800 eV cutoff): 31 s (540 k-points) and 59 s (1,080 k-points) on 16 vCPUs (AMD EPYC).", "Our DFT code, r²SCAN single point (11 atoms, 540 k-points): 27 s on 16 vCPUs (AMD EPYC).", "Together these used 31 vCPU-minutes."]}}